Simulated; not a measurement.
{"formula": "Ag2MnTi2S6", "space_group": "P-31m", "property": "altermagnetism and spin splitting", "method": {"name": "r²SCAN", "program": "dft", "known_error": "Its classing of a given order agreed with a second analysis for all 137 antiferromagnets in our tests, so it is as sure as the calculated order and structure."}, "notes": ["These values belong to the calculated collinear order, which may well not be the real one, and another order would have others.", "The remaining notes are on the crystal's structure and ground state.", "r²SCAN can choose the wrong magnetic order, or give one to a crystal that really has none."], "caution": "The crystal's structure or ground state is in some doubt; see the notes after the results.", "values": {"is_altermagnet": false, "largest_spin_moment_within_a_sphere_μB": 4.13}, "structure": {"cell": {"a": 6.156, "c": 6.41}, "sites": [["Ag", "2c", "1/3", "2/3", 0], ["Mn", "1b", 0, 0, 0.5], ["Ti", "2d", "1/3", "2/3", 0.5], ["S", "6k", 0.3399, 0, 0.2846]], "relaxed_in": "r²SCAN", "starting_structure": "a calculated one from the Alexandria database"}, "ground_state": {"method": "r²SCAN", "program": "dft", "energy_above_hull_meV_per_atom": 30, "magnetic_order": "antiferromagnetic"}, "notes_on_the_results": {"notes": ["In the calculated order, spins are opposed in 2/3 of the Mn–Mn pairs at 6.16 Å and in all at 6.41 Å. The real crystal's pattern can be another.", "It isn't an altermagnet, since a translation takes one spin's atoms to the other's, which makes the two spins' bands the same at every k-point. None of the orders that were searched is one.", "The remaining notes are on the crystal's structure and ground state.", "The crystal's relaxation moved far from the starting structure.", "The crystal's relaxation began in space group C2/m with 11 atoms in the primitive cell, and ended within 0.03 Å of the higher symmetry of space group P-31m.", "Calculated moments can open a gap as narrow as this crystal's in one that is really a metal, as r²SCAN's do in TaSe₂, though a real gap may also be wider."]}}